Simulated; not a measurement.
{"formula": "K2MnU3O12", "space_group": "R-3m", "property": "effective masses", "method": {"name": "r²SCAN+U without spin–orbit coupling or phonons, as the bare bands' conductivity masses, averaged over each edge's carriers at 300 K", "program": "The DFT code and BoltzTraP2 26.3.1"}, "notes": ["A carrier's mass is the harmonic mean over directions.", "The distance to the next band is the least at one k-point, among the states within 0.1 eV of the edge.", "The masses are averaged over magnetic domains.", "The moments are held in their order, which a real crystal may have lost at 300 K. Another order, even of nearly the same energy, can halve or double a heavy mass.", "These masses can depend strongly on the U, and with the same U two codes differed by a quarter in one of our tests. Real carriers in such a crystal may hop as small polarons, which are left out.", "In reality an actinide's 5f bands are much changed by spin–orbit coupling and by correlation, which are left out, so the figures for any edge that is made of them are only a rough guide.", "The remaining notes are on the crystal's structure and ground state.", "In our tests on oxides, the gap in r²SCAN with a U missed measured ones by 0.5 eV on average, and was about as often too wide as too narrow.", "With spin–orbit coupling a gap in r²SCAN+U is usually too narrow, so it needn't be nearer the real one than the gap without.", "r²SCAN+U can choose the wrong magnetic order, or give one to a crystal that really has none."], "caution": "Some of these results are doubtful; see the notes after them.", "values": {"electron_mass_mₑ": 5.9, "electron_masses_by_direction_mₑ": {"in the ab plane": 10, "along c": 3.2}, "electron_density_of_states_mass_mₑ": 6.6, "effective_density_of_conduction_states_at_300_K_per_cm3": 4.2e+20, "distance_to_the_next_conduction_band_of_its_spin_eV": 0.02, "hole_mass_mₑ": 3.4, "hole_masses_by_direction_mₑ": {"in the ab plane": 7.5, "along c": 1.6}, "hole_density_of_states_mass_mₑ": 7.9, "effective_density_of_valence_states_at_300_K_per_cm3": 5.5e+20, "distance_to_the_next_valence_band_of_its_spin_eV": 0.0}, "structure": {"cell": {"a": 7.823, "c": 17.443}, "sites": [["K", "6c", 0, 0, 0.3556], ["Mn", "3a", 0, 0, 0], ["U", "9d", 0.5, 0, 0.5], ["O", "18h", 0.1155, 0.8845, 0.9399], ["O", "18h", 0.1267, 0.8733, 0.2005]], "relaxed_in": "r²SCAN+U (U = 1.7 eV on Mn and 1 eV on uranium)", "starting_structure": "a calculated one from the Alexandria database"}, "ground_state": {"method": "r²SCAN+U", "program": "dft", "energy_above_hull_meV_per_atom": 81, "magnetic_order": "antiferromagnetic", "kind_of_order_is_decided_in_this_method": false}, "notes_on_the_results": {"notes": ["The magnetic cell is twice as large as the crystal's primitive cell. That folds the bands, so the next band can be the same one, brought from another wavevector.", "The remaining notes are on the crystal's structure and ground state.", "The magnetic order is undecided, since the lowest states are too close to rank with confidence. The spins lie 7.4 Å or more apart and hardly couple, so they would be paramagnetic at all but the lowest temperatures.", "The ground state's band edges weren't searched for again with spin–orbit coupling, so its gap with that may be too wide."], "on_the_method": {"known_error": "We have no test on magnets or on bands as narrow as its electrons' and holes', whose masses depend strongly on the functional and the U, and whose real carriers often hop as small polarons."}}, "run_times": {"this_property": ["r²SCAN+U single point with band energies, 8 runs (36 atoms, 108 k-points, spin-polarised): from 73 s (bands at 30 k-points) to 3.2 min (bands at 263 k-points) on 16 vCPUs (AMD EPYC), summing to 20 min.", "BoltzTraP2, band interpolation and Boltzmann transport (36 atoms, 36 bands, 477 irreducible k-points): 8 s on 4 vCPUs (AMD EPYC).", "Together these used 5.3 vCPU-hours."]}}